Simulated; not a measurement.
{"reaction": "[Ba(OMe)2]2 → 2 Ba(OMe)2", "what": "Splitting the dimer of dimethoxobarium, in the gas", "ligands": {"OMe": "methoxo"}, "about": "Each species is calculated as one uncharged molecule in vacuum, in its lowest form found, whatever its form in a real solid, liquid or vapour. Molecules are chosen to fill series, and some have never been made.", "series": ["Splitting the dimer of M(OMe)2, in the gas", "Splitting the dimer of BaZ2, in the gas"], "method": {"program": "The DFT code, in Gaussian basis sets, with all electrons and scalar relativity (X2C).", "structures": "Shapes, conformers and spins were searched with the learned potential OrbMol-v2. The lowest few of each spin were then relaxed in PBE0-D3(BJ), which also gave the harmonic vibrations. That used x2c-TZVPPall on C and H, and the energies' basis on other atoms.", "energies": "Single points on those structures, each with a search for lower electronic states, in x2c-TZVPPall (quadruple zeta from K on) with added diffuse functions, and with no counterpoise correction. Open shells are unrestricted, and so is a singlet where that lowers it. Each species has the spin that is lowest in ωB97M-V, which is the main method. ωB97M(2) is a double hybrid.", "CCSD(T)": "On restricted Hartree–Fock orbitals, in x2c-TZVPPall, plus MP2's change on going to x2c-QZVPPall with added diffuse functions. Hf to Hg instead have cc-pwCVTZ-PP and cc-pwCVQZ-PP, with core potentials. The valence is correlated, with any shells just under it, and the rest is frozen. It isn't extrapolated to a complete basis.", "thermal_terms": "An ideal gas at 1 bar, of rigid rotors with PBE0-D3(BJ)'s unscaled harmonic vibrations. The entropy of modes under about 100 cm⁻¹ is damped by Grimme's formula. Only one conformer counts, so entropies and free energies of floppy molecules are rough. All the methods share these terms, and the spin–orbit shift.", "charges_and_bond_orders": "Intrinsic charges and spin populations come from the DFT code's own form of intrinsic atomic orbitals, and bond orders are Wiberg–Mayer indices in similar orbitals.", "spin_orbit_coupling": "Its shift is that of self-consistent two-component PBE0, in a triple-zeta basis with spin–orbit core potentials on heavy atoms. A light degenerate radical has its first-order lowering instead, and a free F, Cl or Br atom has its hydride's shift plus that lowering (an atom's from the DFT code's built-in PBE atom)."}, "check_against_measurements": "This reaction counts as unchecked, as the check had too few cases like it. On 20 measured enthalpies of splitting dimers (halides of Li, Na, K, Al, Ga, In, Sn and Fe, and Al2Me6), ωB97M-V is off by a mean of 5 kJ/mol (3.1%), and passes the marks that were set beforehand.", "check_of_the_search": "Of 139 random reactions that were searched again, with 2.5 times the effort and other random starts, 0 of 263 species and 2 of 32 saddles came out over 4 kJ/mol lower. The largest fall in a barrier was 41 kJ/mol (13%). The reaction enthalpies moved by a mean of 0.1 kJ/mol (0.04%). That leaves out 1 whose repeat hadn't ended.", "products_less_reactants": {"enthalpy_at_298_K_kJ_per_mol": {"ωB97M-V": 204.5, "PBE0-D3(BJ)": 188.6, "r²SCAN-D4": 194.7, "ωB97M(2)": 205.6, "CCSD(T)": 208.3}, "agreement": "The 5 values agree on its sign. They span 20 kJ/mol, or 10% of ωB97M-V's.", "its_parts_kJ_per_mol": {"ωB97M-V electronic energy": 207.4, "spin–orbit shift": -0.2, "PBE0-D3(BJ) zero-point energy": -1.3, "heating to 298 K": -1.5}, "PBE0-D3(BJ)_entropy_at_298_K_J_per_mol_K": 184, "ωB97M-V_Gibbs_energy_at_1_bar_kJ_per_mol": {"298 K": 150, "500 K": 110, "700 K": 71}, "D3(BJ)_dispersion's_part_of_PBE0's_value_kJ_per_mol": 18.6}, "ceilings_on_the_rate": {"method": "A rough ceiling, as no path was searched: the equilibrium constant, times the rate at which the two products would rejoin if every collision of hard spheres 5 Å across did so, and at most kT/h. A barrier to rejoining, a change of spin or the need to line up makes the real rate lower, perhaps by powers of ten. It's the forward rate alone, in the high-pressure limit, so a small molecule at a reactor's pressure can be far slower, and a surface far faster. The rates aren't checked against measurements, and an error of 10 kJ/mol changes one 8-fold at 300 °C. The methods share their entropies, whose error can be tenfold too, and isn't in the spread.", "200 °C": {"log10_of_the_rate_per_s": {"ωB97M-V": -3.5, "PBE0-D3(BJ)": -1.7, "r²SCAN-D4": -2.4, "ωB97M(2)": -3.6, "CCSD(T)": -3.9}, "spread_across_methods_in_powers_of_ten": 2.2, "in_ωB97M-V": {"set_by": "the products' parting", "ΔH_kJ_per_mol": 202, "log10_of_the_prefactor_of_exp(−ΔH/RT)_per_s": 18.8}}, "300 °C": {"log10_of_the_rate_per_s": {"ωB97M-V": 0.5, "PBE0-D3(BJ)": 1.9, "r²SCAN-D4": 1.4, "ωB97M(2)": 0.4, "CCSD(T)": 0.2}, "spread_across_methods_in_powers_of_ten": 1.8, "in_ωB97M-V": {"set_by": "the products' parting", "ΔH_kJ_per_mol": 200, "log10_of_the_prefactor_of_exp(−ΔH/RT)_per_s": 18.7}}, "400 °C": {"log10_of_the_rate_per_s": {"ωB97M-V": 3.3, "PBE0-D3(BJ)": 4.5, "r²SCAN-D4": 4.0, "ωB97M(2)": 3.2, "CCSD(T)": 3.0}, "spread_across_methods_in_powers_of_ten": 1.5, "in_ωB97M-V": {"set_by": "the products' parting", "ΔH_kJ_per_mol": 198, "log10_of_the_prefactor_of_exp(−ΔH/RT)_per_s": 18.7}}}, "species": [{"species": "[Ba(OMe)2]2", "name": "dimethoxobarium dimer", "formula": "C4H12Ba2O4", "spin": "singlet", "starts_relaxed": {"by the learned potential": 72, "by DFT, until clearly higher": 7}, "in_PBE0-D3(BJ)": {"bonds_to_the_centre": [{"ligand": "OMe", "count": 1, "distances_Å": {"Ba–O": 2.293}, "bond_order": 0.29, "relaxed_force_constant_N_per_m": 157, "ligand's_intrinsic_charge_e": -0.97}, {"ligand": "OMe", "count": 1, "binds": "bridging", "distances_Å": {"Ba–O": [2.436, 2.622]}, "sum_of_those_bonds'_orders": 0.32, "ligand's_intrinsic_charge_e": -0.94}, {"ligand": "OMe", "count": 1, "binds": "bridging", "distances_Å": {"Ba–O": [2.353, 2.785]}, "sum_of_those_bonds'_orders": 0.3, "ligand's_intrinsic_charge_e": -0.95}, {"ligand": "OMe", "count": 1, "binds": "bridging", "distances_Å": {"Ba–O": [2.38, 2.668]}, "sum_of_those_bonds'_orders": 0.34, "ligand's_intrinsic_charge_e": -0.94}], "angles_degrees": {"O–Ba–O": [71, 72, 73, 119, 130, 157]}, "distance_between_the_centres_Å": 3.514, "bond_order_between_the_centres": 0.0, "centre's_charge_e": {"intrinsic": 1.92, "Bader": 1.63}, "dipole_moment_D": 8.85, "highest_filled_level_eV": -5.55, "orbital_gap_eV": 4.49, "zero_point_energy_kJ_per_mol": 420.2, "entropy_at_298_K_J_per_mol_K": 630, "strongest_harmonic_infrared_bands_[cm⁻¹,km/mol]": [[1138, 409], [1171, 496], [2918, 413], [2950, 363], [2988, 238]], "atoms_Å": "Ba 0.000 0.000 0.000; C -0.007 -0.546 3.628; O 0.011 -0.350 2.266; H -0.061 -1.614 3.901; H -0.870 -0.059 4.113; H 0.893 -0.145 4.125; C -2.874 -1.334 -1.782; O -1.525 -1.057 -1.853; H -3.498 -0.639 -2.398; H -3.287 -1.248 -0.764; H -3.120 -2.343 -2.145; Ba -1.192 0.972 -3.159; C 2.394 0.423 -2.361; O 1.044 0.658 -2.497; H 2.674 0.052 -1.349; H 3.001 1.328 -2.514; H 2.769 -0.340 -3.061; C -2.037 2.794 -0.048; O -1.499 1.960 -1.016; H -1.684 3.832 -0.146; H -1.777 2.477 0.978; H -3.137 2.825 -0.084"}}, {"species": "Ba(OMe)2", "name": "dimethoxobarium", "formula": "C2H6BaO2", "spin": "singlet", "starts_relaxed": {"by the learned potential": 32, "by DFT, until clearly higher": 1}, "in_PBE0-D3(BJ)": {"bonds_to_the_centre": [{"ligand": "OMe", "count": 2, "distances_Å": {"Ba–O": 2.252}, "bond_order": 0.32, "relaxed_force_constant_N_per_m": 177, "ligand's_intrinsic_charge_e": -0.98}], "angles_degrees": {"O–Ba–O": [122]}, "centre's_charge_e": {"intrinsic": 1.95, "Bader": 1.59}, "dipole_moment_D": 5.2, "highest_filled_level_eV": -6.11, "orbital_gap_eV": 5.01, "zero_point_energy_kJ_per_mol": 209.4, "entropy_at_298_K_J_per_mol_K": 407, "strongest_harmonic_infrared_bands_[cm⁻¹,km/mol]": [[344, 214], [1153, 573], [1175, 221], [2937, 436], [2978, 373]], "atoms_Å": "Ba 0.000 0.000 0.000; C -0.891 -0.260 3.499; O -0.697 -0.138 2.137; H -0.651 0.670 4.038; H -0.264 -1.050 3.942; H -1.935 -0.508 3.749; C 3.542 -0.369 -0.655; O 2.174 -0.212 -0.554; H 3.866 -1.387 -0.386; H 3.906 -0.182 -1.678; H 4.093 0.320 0.006"}}], "notes_on_the_results": {"remarks": ["The dimer is bridged by 3 OMe."]}, "run_times": ["search over shapes, conformers and spins, with the learned potential OrbMol-v2, 2 runs (11 to 22 atoms): 39 to 435 s each on 4 vCPUs (AMD EPYC).", "PBE0-D3(BJ) relaxations and vibrations, in the DFT code (22 atoms): 1,558 s on 16 vCPUs (Intel Xeon).", "single points in four functionals, with PBE0's charges and bond orders, in the DFT code (22 atoms): 134 s on 16 vCPUs (AMD EPYC).", "PBE0-D3(BJ) relaxations and vibrations, in the DFT code (11 atoms): 182 s on 4 vCPUs (AMD EPYC).", "single points in four functionals, with PBE0's charges and bond orders, in the DFT code (11 atoms): 100 s on 4 vCPUs (AMD EPYC).", "PBE0 single points without and with spin–orbit coupling, in the DFT code (22 atoms): 26 s on 8 vCPUs (AMD EPYC).", "CCSD(T) in a triple-zeta basis, and MP2 in a quadruple-zeta one, in the DFT code (22 atoms): 34 s on one H200.", "PBE0 single points without and with spin–orbit coupling, in the DFT code (11 atoms): 9 s on 4 vCPUs (AMD EPYC).", "CCSD(T) in a triple-zeta basis, and MP2 in a quadruple-zeta one, in the DFT code (11 atoms): 56 s on 16 vCPUs (AMD EPYC)."]}